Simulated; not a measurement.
{"formula": "LaBO3", "space_group": "Cmcm", "property": "electric field gradients and quadrupole couplings", "method": {"name": "r²SCAN", "program": "dft", "known_error": "In our tests on 74 crystals, 83 quadrupole couplings of various elements lay typically 10% from the measured ones, and within 25% four times in five, though small ones can be far off."}, "notes": ["The gradients are for atoms at rest. Vzz is the tensor's principal value of largest size. A coupling is the size of eQVzz/h, for the isotope's tabulated quadrupole moment Q (Stone, IAEA, INDC(NDS)-0833, 2021). A site's number counts its element's sites in the structure's order.", "The remaining notes are on the crystal's structure and ground state.", "The gap in r²SCAN is typically 20 to 30% too narrow, by our tests."], "caution": "Some of these results are doubtful; see the notes after them.", "values": {"sites": {"La1": {"Vzz_1e21_V_per_m2": -9.8, "asymmetry": 0.32, "isotope": "139La", "quadrupole_coupling_size_MHz": 48.8, "highest_NQR_line_MHz": 10.3}, "La2": {"Vzz_1e21_V_per_m2": -4.47, "asymmetry": 0.92, "isotope": "139La", "quadrupole_coupling_size_MHz": 22.2, "highest_NQR_line_MHz": 4.34}, "B1": {"Vzz_1e21_V_per_m2": -0.87, "asymmetry": 1.0, "isotope": "11B", "quadrupole_coupling_size_MHz": 0.855, "highest_NQR_line_MHz": 0.494}, "B2": {"Vzz_1e21_V_per_m2": 0.75, "asymmetry": 0.88, "Vzz_axis": "at 89° to its shortest bond (to O)", "isotope": "11B", "quadrupole_coupling_size_MHz": 0.734, "highest_NQR_line_MHz": 0.411}, "O1": {"Vzz_1e21_V_per_m2": 8.21, "asymmetry": 0.36, "isotope": "17O", "quadrupole_coupling_size_MHz": 5.08, "highest_NQR_line_MHz": 1.49}, "O2": {"Vzz_1e21_V_per_m2": 5.36, "asymmetry": 0.14, "isotope": "17O", "quadrupole_coupling_size_MHz": 3.32, "highest_NQR_line_MHz": 0.991}, "O3": {"Vzz_1e21_V_per_m2": 8.1, "asymmetry": 0.34, "isotope": "17O", "quadrupole_coupling_size_MHz": 5.01, "highest_NQR_line_MHz": 1.47}, "O4": {"Vzz_1e21_V_per_m2": 5.28, "asymmetry": 0.18, "isotope": "17O", "quadrupole_coupling_size_MHz": 3.27, "highest_NQR_line_MHz": 0.974}}}, "structure": {"cell": {"a": 11.957, "b": 6.905, "c": 9.17}, "sites": [["La", "4a", 0, 0, 0], ["La", "8e", 0.3287, 0, 0], ["B", "4c", 0, 0.4323, 0.25], ["B", "8g", 0.1155, 0.7805, 0.25], ["O", "4c", 0, 0.869, 0.25], ["O", "8f", 0, 0.3244, 0.114], ["O", "8g", 0.1028, 0.5628, 0.25], ["O", "16h", 0.1702, 0.1637, 0.6147]], "relaxed_in": "r²SCAN", "starting_structure": "a calculated one from the Alexandria database"}, "ground_state": {"method": "r²SCAN", "program": "dft", "energy_above_hull_meV_per_atom": 27, "magnetic_order": "none"}, "notes_on_the_results": {"notes": ["By Löwdin's projections, B1's p orbital along the axis of Vzz holds 0.63 electrons, and the two across it 0.58 each on average; B2's p orbital along the axis of Vzz holds 0.58 electrons, and the two across it 0.61 each on average. These counts move charge from anions to cations, so they compare only between sites with like neighbours, and to about 0.03 electron. In our tests an imbalance of under 0.2 electron followed the gradient poorly.", "Where the asymmetry is near 1, Vzz's sign and axis say little.", "The remaining notes are on the crystal's structure and ground state.", "The crystal lies 27 meV per atom above another structure of this formula, a measured one (COD 2208746) in space group Pnma."]}, "run_times": {"this_property": ["r²SCAN single point with electric field gradients (30 atoms, 96 k-points): 10 s on 16 vCPUs (AMD EPYC).", "r²SCAN single point (30 atoms, 96 k-points): 15 s on 16 vCPUs (AMD EPYC).", "Together these used 6.7 vCPU-minutes."]}}